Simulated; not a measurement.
{"film": "amorphous In–Ga–Zn oxide (In:Ga:Zn = 1:1:2)", "defect": "an oxygen vacancy", "method": "Plane-wave PAW DFT in VASP 6.6.1, with the potentials In_d, Ga_d_GW, Zn, O and H, at 450 eV, in a periodic amorphous cell of about 72 metal atoms, made self-consistent at the one k-point (¼, ¼, ¼). Each run begins with a rough one in PBEsol, which in a charged cell gives a BRMIX warning, as it starts from neutral atoms. Every run is a single point at a structure that r²SCAN relaxed in our DFT code, in a cell that a learned potential had quenched. A defect's structure is a minimum from a search about one site. It needn't be the lowest there, nor its charge the stable one. The cell has one defect for about 100 O, and a uniform background cancels any charge. Its O are matched to the perfect film's by the least movement, which also names any vacant site, and a distance from the defect is from the nearest of that site and its H. r²SCAN and LAK are meta-GGAs, and HSE06 is a screened hybrid. A shift is a core electron's binding energy, as XPS sees it, less its element's mean in the perfect cell. An initial-state shift has no hole, and is that of the depth of r²SCAN's 1s level, for the metals too. A shift with the hole comes from the cost in total energy of taking an electron from one atom's O 1s, In 3d, Ga 2p or Zn 2p shell and out of the cell, while the valence electrons relax, without spin, and the atoms and the other core electrons are held. That cost less the 1s level's depth is set against its mean over eight O, or two atoms of that metal, drawn at random from the perfect cell, and the difference is added to the initial-state shift. A defect's cell is aligned with the perfect one on the levels of the half of the atoms that lie furthest from the defect. The atoms described are any hydroxyl's O, the nearest metal to any H on metal and, where electrons are trapped, the nearby metal or pair of metals whose spheres gain most s electrons in r²SCAN. Beside an H, those must also match the metals that hold the electrons in our DFT code. If that leaves no O or no metal, the most changed one is added, which is that within 4 Å whose 1s level the defect moves most, up or down. In, Ga and Zn count as bonded to O within 2.65, 2.35 and 2.5 Å, and to H within 2.45, 2.2 and 2.25, and H to O within 1.3.", "film's_making": "The film is modelled by 8 cubic, periodic and stoichiometric cells of 162 atoms, with no surface and no hydrogen of their own. A learned potential cooled each from a melt, at 30 K/ps from 1,900 to 700 K, at no pressure. Most compositions were cooled more slowly, but those like this one then tend to crystallise. r²SCAN relaxed the cells to zero pressure, though a cube keeps a shear stress of about 1 GPa, and aged them: it put a vacancy (neutral, and +2) or a proton at each O, or a hydride beside each metal atom, relaxed, undid that and relaxed again, and kept any form that was over 0.04 eV lower with no O–O or metal–metal bond. A wider search can still find lower ones. A sputtered or ALD film isn't made so, and its structure may differ.", "known_errors": "An initial-state shift can have the wrong sign beside a defect: in our first 450 or so defects, r²SCAN's hole added 0.4 to 1.0 eV at a hydroxyl, and took 0.3 to 1.0 eV from a metal with trapped electrons, 0.2 ± 0.1 from a hydride's metal and 0.1 ± 0.2 from an O beside a vacancy. Beside a charged defect that was alone, with no free carriers, the shifts would be roughly 0.2 eV higher for each positive charge and lower for each negative one, which can be 100% of them, and that isn't added. The few drawn atoms leave the zero of the shifts with a hole unsure by about 0.04 eV, or 8% of a shift of 0.5 eV. In five defects' cells, a cutoff of 600 eV or four k-points moved r²SCAN's shifts by at most 0.01 eV, or 2% of their mean size. Between gases, such shifts were within about 5% of those of PySCF with all electrons, though each metal had only two or three gases. No larger cell was tried, and no second code has repeated a film.", "lab_check": "Against hydroxyls' measured O 1s shifts in eight crystalline hydroxides and oxyhydroxides, r²SCAN's were 14% (0.16 eV) off on average, mostly too small, which passes our bar of 25%. LAK's and HSE06's were 12% off. In amorphous InGaZnO₄, ZnGa₂O₄ and ZnAl₂O₄, seven separations of O 1s from a metal's line, less the same in that metal's own oxide, were 92% (0.23 eV) off in r²SCAN, which misses that bar, though the sources themselves scatter by 0.1 to 0.3 eV. The shifts of metal–metal bonds in GaSe and InSe had the right sign and were 33% too small, but are too few for a test. No shift at a vacancy or a hydride was checked.", "series": "XPS shifts: oxygen vacancies in amorphous In–Ga–Zn oxide (In:Ga:Zn = 1:1:2)", "cell": {"name": "cell 6, site 156", "atoms_with_no_defect": "In18 Ga18 Zn36 O90", "side_Å": 12.8, "film's_density_g/cm³": 5.67}, "charge": "+2", "metals_about_the_vacant_site_in_the_perfect_film": "Ga2Zn", "atoms_within_4_Å_of_the_defect_or_described_below,_by_their_numbers_in_this_cell,_xyz_in_Å": "the vacant site: 0.00 0.00 0.00; Zn 41: -0.28 0.87 -1.63; O 111: 1.60 1.06 -0.32; O 108: -1.47 1.60 -0.01; O 140: 0.47 -1.03 -1.87; Ga 35: 1.09 1.33 1.42; Zn 63: 0.13 -2.44 -0.54; Zn 61: 2.32 -0.69 -0.89; O 144: 0.17 0.23 2.63; O 95: 1.86 -2.09 0.32; O 153: -2.59 -1.24 -0.08; Ga 21: -2.79 0.50 -0.75; O 137: -2.05 0.46 -2.42; Ga 19: -2.05 -1.89 1.58; O 147: -0.51 -2.86 1.42; O 131: 0.42 3.03 1.41; O 73: 0.56 2.37 -2.46; Ga 31: -1.20 3.35 0.48; Ga 30: 2.06 2.83 -1.36; O 90: 2.66 0.90 2.56; Ga 23: 0.66 -1.28 -3.68", "about_this_form": ["The film doesn't go back once this defect is undone, so its changes include a lasting rearrangement."], "atoms": [{"line": "O 1s of atom 90", "is": "the most changed O within 4 Å", "neighbours_(and_how_many_O_each_metal_has)": "Ga at 1.92 Å (4 O), Ga at 1.99 Å (4 O), In at 2.10 Å (5 O), Zn at 2.32 Å (4 O)", "from_the_defect_Å": 3.8, "in_the_perfect_film": "Ga at 1.81 Å (4 O), Zn at 1.95 Å (4 O), In at 2.05 Å (5 O)", "moved_from_there_Å": 1.13, "initial-state_shift_in_r²SCAN_eV": 1.04, "of_which_the_change_from_the_perfect_film_eV": 1.35, "shift_with_the_hole_eV": {"r²SCAN": 1.07, "LAK": 1.11, "HSE06": 1.14}}, {"line": "Ga 2p of atom 19", "is": "the most changed metal within 4 Å", "neighbours": "O at 1.77, 1.83, 1.86 and 2.06 Å; nearest metal Ga at 2.74 Å", "from_the_defect_Å": 3.21, "in_the_perfect_film": "O at 1.84, 1.85, 1.86 and 1.88 Å; nearest metal Ga at 3.10 Å", "moved_from_there_Å": 1.31, "initial-state_shift_in_r²SCAN_eV": 0.23, "of_which_the_change_from_the_perfect_film_eV": 0.58, "shift_with_the_hole_eV": {"r²SCAN": 0.26, "LAK": 0.26, "HSE06": 0.29}}], "other_atoms_within_4_Å": {"columns": "the atom (and its neighbours), its distance from the defect in Å, its initial-state shift in r²SCAN, and the change in that from the perfect film, in eV", "rows": ["Zn 41 (5 O, was 4 O) 1.87 -0.40 -0.32", "O 111 (Ga2Zn2, was InGaZn) 1.94 0.41 0.31", "O 108 (Ga2Zn) 2.17 -0.10 0.62", "O 140 (GaZn3, was InGaZn) 2.18 0.24 0.69", "Ga 35 (4 O) 2.23 0.53 0.34", "Zn 63 (4 O, was 5 O) 2.50 0.18 0.41", "Zn 61 (4 O) 2.58 0.21 0.41", "O 144 (Ga2Zn) 2.65 0.46 0.15", "O 95 (GaZn2) 2.82 0.03 0.11", "O 153 (InGa2) 2.88 0.08 0.37", "Ga 21 (4 O) 2.93 -0.40 0.09", "O 137 (GaZn2) 3.20 -0.74 -0.17", "O 147 (Ga2Zn) 3.24 0.07 0.31", "O 131 (Ga2Zn) 3.37 0.27 -0.24", "O 73 (Ga2Zn) 3.46 -0.22 -0.49", "Ga 31 (4 O) 3.59 0.08 0.23", "Ga 30 (5 O, was 4 O) 3.75 -0.07 -0.36", "Ga 23 (4 O) 3.95 0.02 0.20"]}, "initial-state_shifts_in_r²SCAN_of_the_cell's_89_O": {"mean_change_from_the_perfect_film_of_the_11_within_4_Å_eV": 0.27, "greatest_eV": {"here": 1.29, "at_the_same_sites_in_the_perfect_film": 1.36}, "number_over_+0.8_eV": {"here": 3, "at_the_same_sites_in_the_perfect_film": 3}}, "rough_addition_to_the_shifts_beside_the_defect_if_it_were_alone,_with_no_background_or_free_carriers,_as_a_point_charge_in_the_film's_calculated_static_permittivity_eV": 0.45, "mean_seconds_for_one_hole_on_16_vCPUs,_with_the_last_two_starting_from_r²SCAN's_orbitals": {"the start in PBEsol": 253, "r²SCAN": 396, "LAK": 424, "HSE06": 2384}, "run_times": ["r²SCAN ground state, with core levels and field gradients, in VASP, 2 runs (161 to 162 atoms): 575 to 741 s each on 16 vCPUs (AMD EPYC).", "single points with a core hole in r²SCAN, then LAK, then HSE06, in VASP, 2 runs (161 atoms): 2,889 to 4,029 s each on 16 vCPUs (AMD EPYC, Intel Xeon).", "LAK ground state, with core levels and field gradients, in VASP (161 atoms): 1,009 s on 16 vCPUs (AMD EPYC).", "HSE06 ground state, with core levels and field gradients, in VASP (161 atoms): 2,813 s on 16 vCPUs (Intel Xeon)."]}